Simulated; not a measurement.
{"formula": "Sc4Te5Se", "space_group": "C2/m", "property": "optical response and colour of a metal", "method": {"name": "r²SCAN+rVV10", "program": "dft", "known_error": "In our tests on 21 metals, its reflectance near 633 nm missed the measured one by 4 percentage points in the median, but by 19 to 28 in copper, TiN and AuAl₂, and in an earlier test by 38 in VN."}, "notes": ["The spectrum is that of independent particles, without local fields or spin–orbit coupling. The free electrons' damping isn't calculated, but taken as 0.1 eV. The transitions between bands are smeared by 0.1 eV, and their lifetimes, which would smooth peaks and dips, are left out.", "A reflectance is a flat surface's at normal incidence, and the colour is that of its mirror reflection in daylight. They and ε are means over polarisations. The film is free-standing and has that mean ε, and the sunlight is AM1.5G. The sphere is far smaller than the wavelength, and a value for a range is a mean over photon energy. The dip is the lowest clear local minimum from 390 to 750 nm, and its place is only rough."], "structure": {"cell": {"a": 17.683, "b": 4.023, "c": 8.208, "beta": 102.94}, "sites": [["Sc", "4i", 0.1662, 0, 0.5882], ["Sc", "4i", 0.4974, 0, 0.2512], ["Te", "2a", 0, 0, 0], ["Te", "4i", 0.335, 0, 0.6698], ["Te", "4i", 0.3349, 0, 0.1662], ["Se", "2c", 0, 0, 0.5]], "relaxed_in": "r²SCAN+rVV10", "starting_structure": "a calculated one from the Alexandria database"}, "values": {"unscreened_plasma_energy_of_free_electrons_eV": null, "polarisation_of_plasmon_and_onset": "none, as they are those of the mean ε", "lowest_plasmon_eV": null, "interband_onset_eV": null, "reflectance_percent": {"450 nm": 31, "550 nm": 42, "633 nm": 43, "650 nm": 42}, "permittivity_at_633_nm": {"ε1": 11, "ε2": 15}, "dip_in_reflectance": {"wavelength_nm": 440, "reflectance_percent": 31}, "interband_ε2": {"0.5 eV": 1.4, "0.75 eV": 0.53, "1 eV": 0.53, "1.25 eV": 2.4, "1.5 eV": 9.2, "2 eV": 15, "3 eV": 8.2, "5 eV": 6.6}, "colour_CIELAB": {"L*": 71, "a*": -3, "b*": 12, "C*": 12}, "sunlight_absorbed_by_an_opaque_piece_percent": 63, "daylight_through_a_10_nm_film_percent": 33, "width_of_hyperbolic_range_eV": 0.04, "absorption_of_a_small_sphere_in_water_um2_per_um3": {"400 to 700 nm": 14, "700 to 1350 nm": 1.9}, "mean_interband_ε2_from_800_to_2500_nm": 2.4}, "ground_state": {"method": "r²SCAN+rVV10", "program": "dft", "energy_above_hull_meV_per_atom": 90, "magnetic_order": "none"}, "notes_on_the_results": {"notes": ["In this method it is a semimetal, whose few free carriers depend on how the Fermi level is smeared. Their plasma energy comes out about 1.4 eV (1.7 along b, 1.4 along c and 1.1 perpendicular to the bc plane), which is too rough to count as a value, and the plasmon gets none either.", "Up to 8 eV, the mean ε₂ of the transitions between bands has a local peak of 15 at 2.0 eV. It is already over 1 at 0.3 eV, the lowest energy that is looked at, so no onset is given. But it falls under 1 higher up. Counting only energies below 5 eV, it stays there longest from 0.55 eV, and that stretch ends at 1.14 eV.", "At 633 nm, depending on the polarisation, the reflectance runs from 37 to 46%, a contrast of 9 points.", "The absorption of a small sphere of it in water has no strong, clear peak between 0.5 and 5 eV, but rises to 55 μm² per μm³ by 5 eV. The sphere's plasmon needs ε₁ near −3.5 and a small ε₂.", "From 7.10 eV to 7.39 eV, ε₁ is negative for one polarisation and positive for another, and that is the widest of several such stretches. But to count as hyperbolic it has to be larger in size than ε₂ in both, and no such range is 0.05 eV wide. Within that stretch it comes nearest at 7.33 eV, where ε is −0.35 + 6.5i along c and 0.31 + 5.9i along b."]}, "run_times": {"this_property": ["r²SCAN+rVV10 single point with independent-particle optics (10 atoms, 240 k-points, 98 empty bands): 20 min on 16 vCPUs (AMD EPYC)."]}}